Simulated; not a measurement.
{"formula": "Ca2PdP2", "space_group": "C2/m", "property": "plasma frequency and Fermi velocity", "method": {"name": "r²SCAN", "program": "The DFT code and BoltzTraP2 26.3.1", "known_error": "In our tests on 28 metals, its plasma frequencies missed the measured ones by 13% in the median and were mostly too high, most of all in the magnets Fe and FeSn, at 1.7 and 2.6 times the measured."}, "notes": ["BoltzTraP2 interpolated the bands from 1990 irreducible k-points. The sums over the Fermi surface are at 300 K, without spin–orbit coupling. The plasma frequency is Drude's, unscreened. All electrons are taken to have one mean free path λ, which isn't calculated. Correlations that make electrons heavier are left out."], "structure": {"cell": {"a": 10.312, "b": 4.259, "c": 10.379, "beta": 116.26}, "sites": [["Ca", "4i", 0.097, 0, 0.4007], ["Ca", "4i", 0.2924, 0, 0.8578], ["Pd", "4i", 0.4394, 0, 0.186], ["P", "4i", 0.0301, 0, 0.9077], ["P", "4i", 0.3875, 0, 0.3964]], "relaxed_in": "r²SCAN", "starting_structure": "a calculated one from the Alexandria database"}, "values": {"plasma_frequency_eV": 1.74, "rms_fermi_velocity_1e5_m_per_s": 3.18, "resistivity_times_mean_free_path_1e-16_ohm_m2": 64.9, "lowest_plasma_frequency_eV": 1.28, "highest_plasma_frequency_eV": 2.01, "resistivity_times_mean_free_path_along_best_axis_1e-16_ohm_m2": 54.5, "resistivity_times_mean_free_path_along_worst_axis_1e-16_ohm_m2": 74.5}, "ground_state": {"method": "r²SCAN", "program": "dft", "energy_above_hull_meV_per_atom": 62, "magnetic_order": "none"}, "notes_on_the_results": {"notes": ["The plasma frequency is 2.01 eV along b, 1.85 along c and 1.28 normal to the bc plane, with a root mean square of 1.74. On their own k-mesh, these sums have 0.23 states per eV and atom at the Fermi level.", "The resistivity times λ is 54.5 × 10⁻¹⁶ Ω m² at 12° from the normal to the ab plane, 69.4 along b and 74.5 at 12° from a, with a harmonic mean of 64.9."]}, "run_times": {"this_property": ["r²SCAN single point with band energies, 8 runs (10 atoms, 240 k-points): from 10 s (bands at 128 k-points) to 38 s (bands at 320 k-points) on 16 vCPUs, summing to 2.7 min.", "BoltzTraP2, band interpolation and Boltzmann transport, 4 runs (10 atoms): from 3 s (4 bands, 263 irreducible k-points) to 17 s (5 bands, 1,990 irreducible k-points) on 4 vCPUs (AMD EPYC), summing to 30 s.", "Together these used 45 vCPU-minutes."]}}